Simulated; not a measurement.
{"formula": "MgZr2Rh2", "space_group": "Immm", "property": "optical response and colour of a metal", "method": {"name": "r²SCAN", "program": "dft", "known_error": "In our tests on 21 metals, its reflectance near 633 nm missed the measured one by 4 percentage points in the median, but by 19 to 28 in copper, TiN and AuAl₂, and in an earlier test by 38 in VN."}, "notes": ["The spectrum is that of independent particles, without local fields or spin–orbit coupling. The free electrons' damping isn't calculated, but taken as 0.1 eV. The transitions between bands are smeared by 0.1 eV, and their lifetimes, which would smooth peaks and dips, are left out.", "A reflectance is a flat surface's at normal incidence, and the colour is that of its mirror reflection in daylight. They and ε are means over polarisations. The film is free-standing and has that mean ε, and the sunlight is AM1.5G. The sphere is far smaller than the wavelength, and a value for a range is a mean over photon energy. The dip is the lowest clear local minimum from 390 to 750 nm, and its place is only rough.", "The lowest plasmon is taken as the first energy at which ε₁ rises through zero with an ε₂ under 2, or under 5 if that zero is sharp. The strongest peak of energy loss can lie far higher. Over 8 eV ε₁ often grazes zero, so the plasmon can be many eV wide, and another zero could have counted. Its energy hasn't been tested against measurement."], "values": {"unscreened_plasma_energy_of_free_electrons_eV": 4.24, "least_unscreened_plasma_energy_over_polarisations_eV": 3.67, "polarisation_of_plasmon_and_onset": "along a", "lowest_plasmon_eV": 11.88, "interband_onset_eV": null, "reflectance_percent": {"450 nm": 49, "550 nm": 46, "633 nm": 50, "650 nm": 50}, "permittivity_at_633_nm": {"ε1": 1.7, "ε2": 18}, "dip_in_reflectance": {"wavelength_nm": 510, "reflectance_percent": 46}, "interband_ε2": {"0.5 eV": 43, "0.75 eV": 28, "1 eV": 31, "1.25 eV": 30, "1.5 eV": 23, "2 eV": 17, "3 eV": 19, "5 eV": 9.5}, "colour_CIELAB": {"L*": 74, "a*": 4, "b*": -1, "C*": 4}, "sunlight_absorbed_by_an_opaque_piece_percent": 45, "daylight_through_a_10_nm_film_percent": 27, "width_of_hyperbolic_range_eV": 0.0, "absorption_of_a_small_sphere_in_water_um2_per_um3": {"400 to 700 nm": 13, "700 to 1350 nm": 5.6}, "mean_interband_ε2_from_800_to_2500_nm": 30}, "structure": {"cell": {"a": 4.367, "b": 5.658, "c": 7.433}, "sites": [["Mg", "2a", 0, 0, 0], ["Zr", "4j", 0.5, 0, 0.2989], ["Rh", "4h", 0, 0.2337, 0.5]], "relaxed_in": "r²SCAN", "starting_structure": "a calculated one from the Alexandria database"}, "ground_state": {"method": "r²SCAN", "program": "dft", "energy_above_hull_meV_per_atom": 52, "magnetic_order": "none"}, "notes_on_the_results": {"notes": ["The free electrons' plasma energy is 4.24 eV (4.6 along a, 3.7 along b and 4.4 along c). The plasmon is given for light polarised along a, where the crystal conducts best. That polarisation's ε₁ first rises through zero at 1.72 eV, but with an ε₂ of 15 that is too damped to count as a plasmon. The lowest zero that is sharp, or has little loss, is the plasmon at 11.88 eV.", "For light polarised along a, the ε₂ of the transitions between bands is already over 1 at 0.3 eV, the lowest energy that is looked at, so no onset is given. A clear window, in which it stays under 1 just above the plasmon, is looked for only where the plasmon lies under 5 eV.", "At 633 nm, depending on the polarisation, it reflects 48% along a, 55% along b and 47% along c, a contrast of 8 points.", "The absorption of a small sphere of it in water has no strong, clear peak between 0.5 and 5 eV, but rises to 55 μm² per μm³ by 5 eV. The sphere's plasmon needs ε₁ near −3.5 and a small ε₂.", "From 0.65 eV to 1.87 eV, ε₁ is negative for one polarisation and positive for another, and that is the widest of several such stretches. But to count as hyperbolic it has to be larger in size than ε₂ in both, and no such range is 0.05 eV wide. Within that stretch it comes nearest at 0.79 eV, where ε is −14 + 34i along a, 12 + 26i along b and −16 + 34i along c."]}, "run_times": {"this_property": ["r²SCAN single point with independent-particle optics (5 atoms, 600 k-points, 83 bands, k·p interpolation between the k-points): 98 s on 4 vCPUs (Intel Xeon)."]}}